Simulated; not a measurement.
{"formula": "Ba3Bi2O8", "space_group": "R-3m", "property": "relaxed structure and formation energy", "method": {"name": "r²SCAN", "program": "dft", "known_error": "On oxides and halides in our tests, it missed measured formation enthalpies by 0.07 eV per atom and volumes by 1% on average. Its competing phases and elements may have used one too. Put on one zero, their energies agreed within 0.13 meV per atom in nine of ten, but about one magnetic run in fifty ended in another state."}, "notes": ["The values with spin–orbit coupling rest on a further run, with no atom moved. All the others leave it out. In our tests on four compounds of Pb, formation energies lay 0.12 eV per atom below measured enthalpies on average without the coupling, and 0.03 below with it.", "The hull is built from a list of measured and predicted phases of these elements, in the same method. Most of those were relaxed by a learned potential and then loosely by DFT, which in a few left the potential's cell as it was.", "Without spin–orbit coupling, which lowers free atoms of Tl, Pb, Bi and Po, the cohesive energy is too high.", "A label such as Ba1 counts that element's sites, in the structure's order.", "The formation energy is relative to bcc Ba, rhombohedral Bi and O₂ molecules.", "Our list of phases has no other structure of this formula, so none was compared.", "The gap in r²SCAN is typically 20 to 30% too narrow, by our tests."], "caution": "Some of these results are doubtful; see the notes after them.", "values": {"formation_energy_eV_per_atom": -1.917, "energy_above_hull_meV_per_atom": 99, "cohesive_energy_eV_per_atom": 4.49, "band_gap_eV": 1.9, "gap_is_direct": true, "least_direct_gap_eV": 1.9, "density_g_per_cm3": 6.59, "volume_Å3_per_atom": 18.58, "magnetic_order": "none", "formation_energy_with_spin_orbit_eV_per_atom": -1.859, "band_gap_with_spin_orbit_eV": 1.92, "least_direct_gap_with_spin_orbit_eV": 1.92, "dimensions_of_bonding": 3, "is_polar": false, "nearest_neighbours_Å": {"Bi–O": 1.98, "Ba–O": 2.5}, "neighbours": {"Ba1": "12 O (6 at 2.80 and 6 at 3.61 Å) [distorted BaO₁₂ icosahedron]", "Ba2": "10 O (1 at 2.50, 3 at 2.69 and 6 at 3.18 Å)", "Bi": "4 O (1 at 1.98 and 3 at 2.00 Å) [BiO₄ tetrahedron]", "O1": "1 Bi at 1.98 Å and 4 Ba (1 at 2.50 and 3 at 3.61 Å)", "O2": "1 Bi at 2.00 Å and 4 Ba (1 at 2.69, 1 at 2.80 and 2 at 3.18 Å)"}, "shortest_distances_of_other_pairs_Å": {"Ba–Bi": 3.83, "Ba–Ba": 3.85}, "lowest_mixture_of_other_formulas": [{"formula": "Ba4Bi2O9", "space_group": "P-1", "share_of_atoms": 0.577, "formation_energy_eV_per_atom": -2.152, "structure_is_by_analogy": true}, {"formula": "Ba2Bi2O7", "space_group": "Imma", "share_of_atoms": 0.423, "formation_energy_eV_per_atom": -1.831, "structure_is_by_analogy": true}], "energy_above_that_mixture_meV_per_atom": 99}, "structure": {"cell": {"a": 6.215, "c": 21.662}, "sites": [["Ba", "3a", 0, 0, 0], ["Ba", "6c", 0, 0, 0.199], ["Bi", "6c", 0, 0, 0.406], ["O", "6c", 0, 0, 0.3144], ["O", "18h", 0.1579, 0.8421, 0.1024]], "relaxed_in": "r²SCAN", "before_relaxation": {"source": "a calculated one from the Open Quantum Materials Database", "space_group": "R-3m", "cell": {"a": 6.113, "c": 21.804}, "sites": [["Ba", "3a", 0, 0, 0], ["Ba", "6c", 0, 0, 0.2], ["Bi", "6c", 0, 0, 0.4058], ["O", "6c", 0, 0, 0.3142], ["O", "18h", 0.1546, 0.8454, 0.1029]]}}, "notes_on_the_results": {"notes": ["A learned potential took the relaxation's first steps, and DFT finished it. Its relaxation looked for no distortion of lower symmetry, except any that an order of spins or orbitals brings. A separate calculation of its harmonic phonons, in the same method, gave an imaginary mode. That may mean that the crystal would distort at 0 K. These values are for the structure as given.", "Through its 12 O, Ba1 shares faces with 8 Ba, and edges with 6 Ba and 6 Bi. Through its 10 O, Ba2 shares faces with 7 Ba, edges with 3 Bi, and corners with 6 Ba and 4 Bi. Through its 4 O, Bi shares edges with 6 Ba, and corners with 4 Ba.", "The relaxed crystal is itself among the listed phases, one built by analogy with a form of Ba₃P₂O₈.", "No moments survive from a start with parallel spins.", "The band gap is direct, at Γ."]}, "run_times": {"relaxation_and_ground_state": ["The learned potential PET-MAD, first guess at the structure, which DFT may not use (13 atoms): 18 s on 4 vCPUs (Intel Xeon).", "r²SCAN single point, 3 runs (13 atoms): from 6 s (25 k-points) to 15 s (196 k-points) on 4 vCPUs (AMD EPYC), summing to 33 s.", "r²SCAN relaxation (13 atoms, 50 k-points, 6 steps): 13 s on 4 vCPUs (AMD EPYC).", "r²SCAN single point with band energies, 2 runs (13 atoms, 50 k-points): 4 s (bands at 3 k-points) and 14 s (bands at 48 k-points) on 4 vCPUs (AMD EPYC).", "r²SCAN+SOC single point with band energies (13 atoms, 25 k-points, bands at 7 k-points): 8 s on 16 vCPUs (AMD EPYC).", "Together these used 7.6 vCPU-minutes."]}}